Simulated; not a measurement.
{"formula": "Ti2AlB6", "space_group": "P6/mmm", "property": "electric field gradients and quadrupole couplings", "method": {"name": "r²SCAN", "program": "dft", "known_error": "In our tests on 74 crystals, 83 quadrupole couplings of various elements lay typically 10% from the measured ones, and within 25% four times in five, though small ones can be far off."}, "notes": ["The gradients are for atoms at rest. Vzz is the tensor's principal value of largest size. A coupling is the size of eQVzz/h, for the isotope's tabulated quadrupole moment Q (Stone, IAEA, INDC(NDS)-0833, 2021). A site's number counts its element's sites in the structure's order."], "caution": "Some of these results are doubtful; see the notes after them.", "structure": {"cell": {"a": 3.004, "c": 9.802}, "sites": [["Ti", "2e", 0, 0, 0.3381], ["Al", "1a", 0, 0, 0], ["B", "2d", "1/3", "2/3", 0.5], ["B", "4h", "1/3", "2/3", 0.1655]], "relaxed_in": "r²SCAN", "starting_structure": "a calculated one, made by putting other elements into a structure from the Materials Project or the Crystallography Open Database and relaxing it with the learned potential PET-OMat"}, "values": {"sites": {"Ti": {"Vzz_1e21_V_per_m2": 1.87, "asymmetry": 0.0, "isotope": "49Ti", "quadrupole_coupling_size_MHz": 11.2, "highest_NQR_line_MHz": 2.4}, "Al": {"Vzz_1e21_V_per_m2": 0.69, "asymmetry": 0.0, "Vzz_axis": "along c", "isotope": "27Al", "quadrupole_coupling_size_MHz": 2.46, "highest_NQR_line_MHz": 0.738}, "B1": {"Vzz_1e21_V_per_m2": 0.26, "asymmetry": 0.0, "isotope": "11B", "quadrupole_coupling_size_MHz": 0.253, "highest_NQR_line_MHz": 0.127}, "B2": {"Vzz_1e21_V_per_m2": 0.69, "asymmetry": 0.0, "isotope": "11B", "quadrupole_coupling_size_MHz": 0.675, "highest_NQR_line_MHz": 0.337}}}, "ground_state": {"method": "r²SCAN", "program": "dft", "energy_above_hull_meV_per_atom": 41, "magnetic_order": "none"}, "notes_on_the_results": {"notes": ["By Löwdin's projections, Al's p orbital along the axis of Vzz holds 0.42 electrons, and the two across it 0.50 each on average. These counts move charge from anions to cations, so they compare only between sites with like neighbours, and to about 0.03 electron. In our tests an imbalance of under 0.2 electron followed the gradient poorly.", "At Ti, B1 and B2, a coarser mesh of k-points may change the gradient by up to a quarter, or by 0.04 × 10²¹ V/m² where it is small.", "The remaining notes are on the crystal's structure and ground state.", "Another structure of this formula, one from Alexandria in space group P6/mmm too but with its atoms arranged differently, lies 5 meV per atom below the crystal."]}, "run_times": {"this_property": ["r²SCAN single point with electric field gradients (9 atoms, 6,561 k-points): 7 s on 16 vCPUs (Intel Xeon).", "r²SCAN single point with electric field gradients (9 atoms, 3,087 k-points): 11 s on 4 vCPUs (AMD EPYC).", "r²SCAN single point (9 atoms, 1,280 k-points): 5 s on 4 vCPUs (AMD EPYC).", "Together these used 2.9 vCPU-minutes."]}}